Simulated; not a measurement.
{"formula": "VSF3", "space_group": "P2_1/c", "property": "band gap", "method": {"name": "HSE06, without phonons or spin–orbit coupling", "program": "dft", "known_error": "In our tests on 44 magnetic insulators of 3d metals, HSE06 missed the measured gap, mostly an edge of absorption, by 0.7 eV on average, and was usually too wide."}, "notes": ["HSE06's band edges were sought on its k-mesh, at points where the ground state's bands lie at or near their edges, and where its own levels pointed to a narrower gap. So a place that symmetry doesn't fix is usually taken from those bands, and is only rough.", "HSE06 can hold up moments and open a false gap in a compound that is really a metal, as many with one d electron or a mixed valence are.", "Coordinates of k are in the reciprocal axes of the conventional cell.", "The remaining notes are on the crystal's structure and ground state.", "r²SCAN+U can choose the wrong magnetic order, or give one to a crystal that really has none."], "caution": "The crystal's structure or ground state is in some doubt; see the notes after the results.", "values": {"band_gap_eV": 2.09, "gap_type": "direct", "valence_top_at": "near k = (0, 0.43, 0)", "conduction_bottom_at": "near k = (0, 0.43, 0)", "least_direct_gap_eV": 2.09, "sizes_of_the_largest_moments_within_atomic_spheres_μB": {"V": 1.41}}, "structure": {"cell": {"a": 6.024, "b": 5.173, "c": 9.86, "beta": 105.87}, "sites": [["V", "4e", 0.1365, 0.1208, 0.393], ["S", "4e", 0.4147, 0.077, 0.0576], ["F", "4e", 0.0645, 0.1033, 0.7629], ["F", "4e", 0.1306, 0.6713, 0.0269], ["F", "4e", 0.3846, -0.0065, 0.3477]], "relaxed_in": "r²SCAN+U (U = 1 eV on V)", "starting_structure": "a calculated one from the Open Quantum Materials Database"}, "ground_state": {"method": "r²SCAN+U", "program": "dft", "energy_above_hull_meV_per_atom": 275, "band_gap_eV": 1.02, "magnetic_order": "antiferromagnetic"}, "notes_on_the_results": {"notes": ["The remaining notes are on the crystal's structure and ground state.", "The crystal's relaxation moved far from the starting structure."]}, "run_times": {"this_property": ["HSE06 single point with band energies (20 atoms, 24 k-points, bands at 6 k-points, spin-polarised): 2.0 min on 16 vCPUs (AMD EPYC)."]}}